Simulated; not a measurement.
{"formula": "SmAsO4", "space_group": "I4_1/a", "property": "Bader charges", "method": {"name": "r²SCAN, with Bader's analysis of the density", "program": "our DFT code", "known_error": "In our tests on ten compounds of lanthanides with 4f in the core, our DFT code's charge on the lanthanide was 0.03 to 0.08 e higher than VASP's, and no other element's differed by more."}, "notes": ["A Bader charge is not an oxidation state: in a salt it's usually smaller, and in an alloy it also counts how the atoms share the space.", "Our own script averages the atoms' charges, and gives any maximum of the density on a bond between two like atoms of a non-metal or metalloid to those atoms.", "The remaining notes are on the crystal's structure and ground state.", "Sm is calculated as trivalent, with its 4f electrons held in the core, so their moment and levels are left out. Its PAW file is pslibrary's, regenerated with an added f projector that was set by agreement with VASP.", "Sm's empty 4f level may really lie below the conduction band, and narrow the gap.", "The gap in r²SCAN is usually too narrow, unless a real 4f level lies inside it."], "structure": {"origin_choice": 2, "cell": {"a": 5.071, "c": 11.456}, "sites": [["Sm", "4a", 0, 0.25, 0.125], ["As", "4b", 0, 0.25, 0.625], ["O", "16f", 0.1395, 0.0023, 0.703]], "relaxed_in": "r²SCAN", "starting_structure": "a calculated one from the Materials Project"}, "values": {"mean_charges_e": {"Sm": 2.32, "As": 2.87, "O": -1.3}, "mean_basin_volumes_Å3": {"Sm": 14.6, "As": 6.9, "O": 13.0}}, "ground_state": {"method": "r²SCAN", "program": "our DFT code", "energy_above_hull_meV_per_atom": 0, "magnetic_order_without_4f_moments": "none"}, "run_times": {"this_property": ["Our DFT code, r²SCAN single point with Bader charges (12 atoms, 256 k-points): 18 s on 4 vCPUs (AMD EPYC)."]}}